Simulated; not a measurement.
{"formula": "Mg2CuAu8", "space_group": "Immm", "property": "relaxed structure and formation energy", "method": {"name": "r²SCAN", "program": "dft", "known_error": "On alloys and other crystals with few anions or none in our tests, it missed measured formation enthalpies by 0.05 eV per atom and volumes by 1.5% on average. Its competing phases and elements may have used any of our builds. Put on one zero, their energies agreed within 0.13 meV per atom in nine of ten, but about one magnetic run in fifty ended in another state."}, "notes": ["A learned potential took the relaxation's first steps, and DFT finished it. No distortion of lower symmetry was looked for, except any that an order of spins or orbitals brings, so the crystal may be unstable against one.", "The values with spin–orbit coupling rest on a further run, with no atom moved. All the others leave it out.", "The hull is built from a list of measured and predicted phases of these elements, in the same method. Most of those were relaxed by a learned potential and then loosely by DFT, which in a few left the potential's cell as it was.", "In our tests the cohesive energies of 22 transition metals missed by 0.4 eV per atom on average, and a compound carries its elements' errors in proportion.", "The states at the Fermi level are averaged over about 0.1 eV.", "A label such as Au1 counts that element's sites, in the structure's order.", "The formation energy is relative to hcp Mg, fcc Cu and fcc Au.", "Our list of phases has no other structure of this formula, so none was compared."], "structure": {"cell": {"a": 4.535, "b": 6.223, "c": 13.541}, "sites": [["Mg", "4i", 0, 0, 0.3081], ["Cu", "2a", 0, 0, 0], ["Au", "4h", 0, 0.2375, 0.5], ["Au", "4j", 0.5, 0, 0.1781], ["Au", "8l", 0, 0.2755, 0.1362]], "relaxed_in": "r²SCAN", "before_relaxation": {"source": "a calculated one from the Alexandria database", "space_group": "Immm", "cell": {"a": 4.571, "b": 6.404, "c": 13.54}, "sites": [["Mg", "4i", 0, 0, 0.3078], ["Cu", "2a", 0, 0, 0], ["Au", "4h", 0, 0.2347, 0.5], ["Au", "4j", 0.5, 0, 0.1758], ["Au", "8l", 0, 0.2778, 0.1369]]}}, "values": {"formation_energy_eV_per_atom": -0.26, "energy_above_hull_meV_per_atom": 51, "cohesive_energy_eV_per_atom": 3.41, "band_gap_eV": 0.0, "states_at_fermi_level_per_eV_per_atom": 0.28, "unenhanced_sommerfeld_coefficient_mJ_per_K2_per_mol_of_atoms": 0.66, "density_g_per_cm3": 14.67, "volume_Å3_per_atom": 17.37, "magnetic_order": "none", "formation_energy_with_spin_orbit_eV_per_atom": -0.264, "band_gap_with_spin_orbit_eV": 0.0, "states_at_fermi_level_with_spin_orbit_per_eV_per_atom": 0.29, "dimensions_of_bonding": 3, "is_polar": false, "nearest_neighbours_Å": {"Cu–Au": 2.52, "Mg–Au": 2.77}, "neighbours": {"Mg": "12 Au at 2.77 to 3.12 Å [anticuboctahedron]", "Cu": "12 Au (4 at 2.52, 4 at 2.79 and 4 at 3.31 Å) [distorted cuboctahedron]", "Au1": "2 Cu at 2.79 Å, 8 Au at 2.91 to 3.27 Å and 2 Mg at 2.99 Å", "Au2": "4 Mg (2 at 2.87 and 2 at 3.12 Å), 8 Au (2 at 2.88, 4 at 2.90 and 2 at 2.91 Å) and 2 Cu at 3.31 Å", "Au3": "1 Cu at 2.52 Å, 3 Mg (2 at 2.77 and 1 at 2.89 Å) and 6 Au at 2.79 to 2.92 Å"}, "lowest_mixture_of_other_formulas": [{"formula": "Mg3Au10", "space_group": "P6_3/m", "share_of_atoms": 0.788, "formation_energy_eV_per_atom": -0.382, "structure_is_by_analogy": true}, {"formula": "Cu2Au3", "space_group": "I4/mmm", "share_of_atoms": 0.151, "formation_energy_eV_per_atom": -0.05, "structure_is_from": "Alexandria"}, {"formula": "CuAu", "space_group": "P4/mmm", "share_of_atoms": 0.061, "formation_energy_eV_per_atom": -0.055, "structure_is_from": "the Materials Project"}], "energy_above_that_mixture_meV_per_atom": 51}, "notes_on_the_results": {"notes": ["No lower state came from starting with parallel spins."]}, "run_times": {"relaxation_and_ground_state": ["The learned potential PET-MAD, first guess at the structure, which DFT may not use (11 atoms): 17 s on 4 vCPUs (Intel Xeon).", "r²SCAN single point, 5 runs (11 atoms): from 14 s (48 k-points, spin-polarised) to 38 s (200 k-points, spin-polarised, light settings) on 4 vCPUs (Intel Xeon), summing to 2.4 min.", "r²SCAN relaxation (11 atoms, 192 k-points, 6 steps): 8 s on 16 vCPUs (AMD EPYC).", "r²SCAN single point with band energies (11 atoms, 240 k-points, bands at 220 k-points): 27 s on 16 vCPUs (Intel Xeon).", "r²SCAN single point with density of states (11 atoms, 135 k-points, 1,080-point k-mesh for the density of states): 12 s on 16 vCPUs (Intel Xeon).", "r²SCAN+SOC single point with density of states (11 atoms, 135 k-points, 1,080-point k-mesh for the density of states): 33 s on 16 vCPUs (AMD EPYC).", "Together these used 32 vCPU-minutes."]}}